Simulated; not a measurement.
{"formula": "La3Pd12Ga", "space_group": "P4/mmm", "property": "optical response and colour of a metal", "method": {"name": "r²SCAN", "program": "dft", "known_error": "In our tests on 21 metals, its reflectance near 633 nm missed the measured one by 4 percentage points in the median, but by 19 to 28 in copper, TiN and AuAl₂, and in an earlier test by 38 in VN."}, "notes": ["The spectrum is that of independent particles, without local fields or spin–orbit coupling. The free electrons' damping isn't calculated, but taken as 0.1 eV. The transitions between bands are smeared by 0.1 eV, and their lifetimes, which would smooth peaks and dips, are left out.", "A reflectance is a flat surface's at normal incidence, and the colour is that of its mirror reflection in daylight. They and ε are means over polarisations. The film is free-standing and has that mean ε, and the sunlight is AM1.5G. The sphere is far smaller than the wavelength, and a value for a range is a mean over photon energy.", "r²SCAN misplaces the f levels of La, so the transitions from or to them are unreliable.", "The lowest plasmon is taken as the first energy at which ε₁ rises through zero with an ε₂ under 2, or under 5 if that zero is sharp. The strongest peak of energy loss can lie far higher. Over 8 eV ε₁ often grazes zero, so the plasmon can be many eV wide, and another zero could have counted. Its energy hasn't been tested against measurement."], "values": {"unscreened_plasma_energy_of_free_electrons_eV": 3.19, "least_unscreened_plasma_energy_over_polarisations_eV": 2.5, "polarisation_of_plasmon_and_onset": "across c", "lowest_plasmon_eV": 10.05, "interband_onset_eV": null, "reflectance_percent": {"450 nm": 48, "550 nm": 51, "633 nm": 49, "650 nm": 49}, "permittivity_at_633_nm": {"ε1": 12, "ε2": 20}, "interband_ε2": {"0.5 eV": 32, "0.75 eV": 31, "1 eV": 16, "1.25 eV": 11, "1.5 eV": 13, "2 eV": 20, "3 eV": 19, "5 eV": 10}, "colour_CIELAB": {"L*": 76, "a*": -2, "b*": 1, "C*": 3}, "sunlight_absorbed_by_an_opaque_piece_percent": 51, "daylight_through_a_10_nm_film_percent": 20, "width_of_hyperbolic_range_eV": 0.0, "absorption_of_a_small_sphere_in_water_um2_per_um3": {"400 to 700 nm": 11, "700 to 1350 nm": 5.3}, "mean_interband_ε2_from_800_to_2500_nm": 20}, "structure": {"cell": {"a": 4.183, "c": 16.107}, "sites": [["La", "1a", 0, 0, 0], ["La", "2g", 0, 0, 0.2629], ["Pd", "1c", 0.5, 0.5, 0], ["Pd", "1d", 0.5, 0.5, 0.5], ["Pd", "2h", 0.5, 0.5, 0.2624], ["Pd", "4i", 0, 0.5, 0.1306], ["Pd", "4i", 0, 0.5, 0.3942], ["Ga", "1b", 0, 0, 0.5]], "relaxed_in": "r²SCAN", "starting_structure": "a calculated one from the Alexandria database"}, "ground_state": {"method": "r²SCAN", "program": "dft", "energy_above_hull_meV_per_atom": 34, "magnetic_order": "none"}, "notes_on_the_results": {"notes": ["The free electrons' plasma energy is 3.19 eV (3.5 across c and 2.5 along c). The plasmon is given for light polarised across c, where the crystal conducts best. That polarisation's ε₁ first rises through zero at 0.62 eV, but with an ε₂ of 30 that is too damped to count as a plasmon. The lowest zero that is sharp, or has little loss, is the plasmon at 10.05 eV.", "Up to 8 eV, the mean ε₂ of the transitions between bands has a local peak of 22 at 2.2 eV. For light polarised across c, the ε₂ of the transitions between bands is already over 1 at 0.3 eV, the lowest energy that is looked at, so no onset is given. A clear window, in which it stays under 1 just above the plasmon, is looked for only where the plasmon lies under 5 eV.", "Between 0.5 and 5 eV, a small sphere of it in water absorbs with its most prominent peak at 1.09 eV, where its cross-section for each volume is 7.0 μm² per μm³ and ε is 1.5 + 11i for the polarisation that absorbs most. By 5 eV that cross-section has risen further, to 51. The sphere's plasmon needs ε₁ near −3.5 and a small ε₂.", "From 4.07 eV to 4.34 eV, ε₁ is negative for one polarisation and positive for another, and that is the widest of several such stretches. But to count as hyperbolic it has to be larger in size than ε₂ in both, and no such range is 0.05 eV wide. Within that stretch it comes nearest at 4.20 eV, where ε is 1.4 + 13i across c and −1.1 + 13i along c."]}, "run_times": {"this_property": ["r²SCAN single point with independent-particle optics (16 atoms, 256 k-points, 128-point k-mesh for the optics, 312 bands, k·p interpolation between the k-points): 12 min on 4 vCPUs (Intel Xeon)."]}}